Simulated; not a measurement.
{"formula": "RbLi2IBr2", "space_group": "P2_1/m", "property": "electric field gradients and quadrupole couplings", "method": {"name": "r²SCAN+rVV10", "program": "dft", "known_error": "In our tests on 74 crystals, 83 quadrupole couplings of various elements lay typically 10% from the measured ones, and within 25% four times in five, though small ones can be far off."}, "notes": ["The gradients are for atoms at rest. Vzz is the tensor's principal value of largest size. A coupling is the size of eQVzz/h, for the isotope's tabulated quadrupole moment Q (Stone, IAEA, INDC(NDS)-0833, 2021). A site's number counts its element's sites in the structure's order.", "Spin–orbit coupling is left out, which can move the gradients at and beside I. In our tests it moved some heavy elements' by next to nothing, and Bi's in Bi₂Se₃ by over half.", "The remaining notes are on the crystal's structure and ground state.", "The gap of a halide in r²SCAN+rVV10 is typically 25 to 35% too narrow, by our tests.", "With spin–orbit coupling a gap in r²SCAN+rVV10 is usually too narrow, so it needn't be nearer the real one than the gap without."], "caution": "Some of these results are doubtful; see the notes after them.", "values": {"sites": {"Rb": {"Vzz_1e21_V_per_m2": 1.09, "asymmetry": 0.29, "isotope": "87Rb", "quadrupole_coupling_size_MHz": 3.52, "highest_NQR_line_MHz": 1.79}, "Li": {"Vzz_1e21_V_per_m2": -0.097, "asymmetry": 0.84, "isotope": "7Li", "quadrupole_coupling_size_MHz": 0.094, "highest_NQR_line_MHz": 0.052}, "I": {"Vzz_1e21_V_per_m2": -1.67, "asymmetry": 0.95, "isotope": "127I", "quadrupole_coupling_size_MHz": 27.7, "highest_NQR_line_MHz": 7.39}, "Br1": {"Vzz_1e21_V_per_m2": -5.16, "asymmetry": 0.24, "Vzz_axis": "along c", "isotope": "79Br", "quadrupole_coupling_size_MHz": 38.5, "highest_NQR_line_MHz": 19.4}, "Br2": {"Vzz_1e21_V_per_m2": -3.96, "asymmetry": 0.81, "Vzz_axis": "at 87° to its shortest bond (to Li)", "isotope": "79Br", "quadrupole_coupling_size_MHz": 29.6, "highest_NQR_line_MHz": 16.3}}}, "structure": {"cell": {"a": 7.686, "b": 6.09, "c": 8.318, "beta": 106.09}, "sites": [["Rb", "2e", 0.1524, 0.25, 0.3229], ["Li", "4f", 0.3645, 0.0019, 0.801], ["I", "2e", 0.6784, 0.25, 0.9304], ["Br", "2e", 0.1061, 0.25, 0.725], ["Br", "2e", 0.6178, 0.25, 0.4179]], "relaxed_in": "r²SCAN+rVV10", "starting_structure": "a calculated one from the Alexandria database"}, "ground_state": {"method": "r²SCAN+rVV10", "program": "dft", "energy_above_hull_meV_per_atom": 58, "magnetic_order": "none"}, "notes_on_the_results": {"notes": ["By Löwdin's projections, Br1's p orbital along the axis of Vzz holds 1.95 electrons, and the two across it 1.91 each on average; Br2's p orbital along the axis of Vzz holds 1.94 electrons, and the two across it 1.91 each on average. These counts move charge from anions to cations, so they compare only between sites with like neighbours, and to about 0.03 electron. In our tests an imbalance of under 0.2 electron followed the gradient poorly.", "Where the asymmetry is near 1, Vzz's sign and axis say little."]}, "run_times": {"this_property": ["r²SCAN+rVV10 single point with electric field gradients (12 atoms, 100 k-points): 6 s on 16 vCPUs (Intel Xeon).", "r²SCAN+rVV10 single point (12 atoms, 100 k-points): 14 s on 16 vCPUs (Intel Xeon).", "Together these used 5.3 vCPU-minutes."]}}